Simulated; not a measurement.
{"material": "amorphous SiO₂/largely crystalline HfO₂ with an oxide layer of 50% Be and 50% V", "family": "dipole layers between amorphous silica and largely crystalline hafnia", "design": {"dopant": "V", "codopant": "Be", "share": 50}, "added_cations_1e14_per_cm2": {"Be": 3.63, "V": 3.63}, "method": "Learned potentials made this structure. NEP89 quenched the two films, and PET-MAD relaxed them, and then, with every mass set to 25 u, melted the middle of the stack at 5000 K, held it at 3200 K for 4.5 ps, cooled it to 1400 K in 9 ps and then to 100 K, and relaxed it. r²SCAN at 500 eV (PAW, Γ point, dipole correction) then relaxed it for up to 12 steps, towards 0.12 eV/Å. Atoms tagged 0 stayed where the potentials put them, and those tagged 2 moved as one body. The undoped stacks' and crystalline oxides' values were calculated beforehand in the DFT code, with the same PAW files. A threshold shift is the vacuum step of a blank, which is the same stack with a layer of HfO₂, less this stack's.", "check_against_measurements": "This method missed its check: for six elements, differences between mean shifts were 0.32 V off, where 0.25 was allowed and predicting no change gives 0.44. That supports a large change's direction, and not its size. The other quantities are unchecked. No measured shift was compared for Be. No measured shift was compared for V.", "limits": "There is no silicon channel, gate metal or fixed charge, and the layer was put at the interface by hand. The potentials have no explicit long-range electrostatics. PET-MAD's energies favour large dipoles more than r²SCAN's do, so it probably exaggerates differences between layers. The slab's free faces can set its gap. The melt's height is fixed by an assumed volume for each oxide, which the added thickness mostly repeats.", "note": "This is one small glass. Its step scatters from glass to glass by 0.6 to 1.2 V, depending on the layer, so only the mean of many is a prediction. A state's shares are as the DFT code divides it among the atoms, and another division would give other shares.", "zero_of_the_shifts": "The blank only adds HfO₂ to HfO₂, which should shift nothing, yet its vacuum step lies 0.26 ± 0.05 V from that of the stack with no layer, for an unknown cause. So the zero of these shifts is unsure by about that much, and those from the blank were mostly more negative than the measured ones.", "threshold_shift_of_all_cells_V": {"mean": 0.004, "standard_error": 0.084, "cells": 123, "mean_from_the_stack_with_no_layer": 0.261}, "r2SCAN": {"vacuum_step_hafnia_less_silica_eV": -3.635, "slab_gap_eV": 0.733, "highest_filled_state_shares": {"O": 0.94, "Si": 0.06, "Hf": 0.0, "V": 0.0, "Be": 0.0}, "lowest_empty_state_shares": {"O": 0.25, "Si": 0.0, "Hf": 0.04, "V": 0.71, "Be": 0.0}, "threshold_shift_V": 2.253, "largest_force_left_eV_per_angstrom": 0.466, "dopants": {"Be": {"effective_coordination_number": 2.82, "oxygen_bond_angstrom": 1.524, "share_of_its_oxygens_on_Si": 0.55, "share_of_its_oxygens_on_Hf": 0.55}, "V": {"effective_coordination_number": 3.87, "oxygen_bond_angstrom": 1.738, "share_of_its_oxygens_on_Si": 0.2, "share_of_its_oxygens_on_Hf": 0.67}}, "Si_O_Si_bridges": 41, "oxygens_on_one_Si": 15, "O_O_bonds": 0}, "structure_from_the_learned_potentials": {"cell_angstrom": [10.5, 10.5, 29.0], "elements": "O O O O O O O O Si O Si O O O Si O Si O O Si O Si O O Si Si Si O O O Si O O O Si O Si O O O Si O O O O O O O O Si Si Si Si O Si O O O O Si O O Si O Si O Si O O O Si Si Hf O O Hf Hf O O O O Hf O O O O O Hf O Hf O O O O Hf O O Hf O Hf O Hf O O O O O O Hf O O O O Hf Hf Hf O Hf O O Hf O O O Hf O Hf O O O Hf Hf O O Hf O Hf O O O Hf O Hf O V O O O Be Be O Be O O O O V O V Be O V O O O O", "tags": "0010101011011011001010000001111001010101011010001010001011110011101010112121222212122121111211212112121222112222121121221121221221221121111212111111111111111111111111", "positions_angstrom": [[5.346, 7.885, 5.671], [6.791, 5.822, 6.072], [6.797, 8.736, 9.533], [0.037, 2.566, 6.887], [7.727, 6.215, 11.775], [3.437, 4.273, 8.306], [7.83, 8.461, 12.953], [1.665, 0.792, 5.919], [4.663, 9.935, 11.003], [5.857, 0.468, 10.382], [1.586, 2.216, 6.681], [7.086, 4.889, 9.785], [0.442, 9.744, 10.809], [2.336, 8.826, 7.417], [7.18, 10.293, 9.518], [10.244, 1.892, 10.746], [7.77, 0.373, 6.52], [4.191, 5.452, 6.047], [5.52, 4.827, 11.868], [1.474, 7.513, 7.894], [4.975, 8.281, 16.701], [8.383, 5.905, 6.341], [7.542, 0.557, 8.115], [5.347, 9.317, 7.867], [9.937, 8.491, 6.131], [5.214, 8.133, 8.982], [2.143, 9.734, 6.056], [8.982, 6.382, 14.075], [5.275, 9.377, 12.418], [4.084, 8.921, 9.926], [9.842, 0.382, 11.172], [5.153, 6.782, 8.067], [8.458, 3.424, 8.206], [5.431, 6.97, 10.418], [2.932, 2.97, 9.121], [6.927, 2.241, 18.074], [5.375, 6.476, 6.47], [5.435, 2.432, 16.119], [8.534, 5.994, 7.966], [1.678, 4.062, 14.831], [9.028, 3.075, 6.708], [4.714, 2.37, 12.38], [9.781, 4.54, 10.102], [8.937, 9.77, 6.221], [10.094, 7.463, 11.765], [9.098, 7.178, 5.594], [3.725, 9.862, 5.615], [1.899, 6.135, 7.114], [8.452, 0.03, 10.464], [8.52, 4.809, 9.077], [6.31, 8.633, 13.459], [2.922, 4.879, 6.875], [5.168, 9.394, 6.239], [10.449, 7.977, 7.586], [6.469, 8.846, 16.288], [0.84, 8.941, 5.352], [5.376, 7.381, 13.828], [6.685, 3.289, 13.718], [9.499, 0.379, 12.791], [0.276, 3.438, 10.821], [6.382, 10.398, 5.806], [2.355, 1.893, 8.067], [0.918, 8.177, 11.022], [4.26, 2.506, 9.792], [5.252, 3.764, 13.0], [8.192, 1.866, 6.012], [1.11, 3.088, 13.695], [2.261, 3.598, 6.083], [1.392, 7.493, 9.571], [8.988, 4.465, 5.857], [8.739, 7.124, 12.598], [6.39, 5.817, 10.914], [3.91, 2.394, 23.223], [9.447, 3.856, 19.299], [2.622, 4.148, 23.593], [3.421, 8.024, 13.622], [1.245, 4.146, 22.123], [0.123, 9.397, 21.826], [7.903, 5.89, 21.632], [7.897, 9.391, 21.632], [2.164, 4.812, 17.592], [3.907, 9.394, 23.224], [9.21, 0.506, 19.309], [5.376, 5.895, 21.825], [5.061, 7.644, 23.644], [4.556, 5.381, 19.223], [2.649, 9.395, 21.64], [5.866, 4.06, 18.013], [1.799, 4.147, 20.028], [3.205, 5.055, 15.581], [10.37, 2.333, 14.503], [7.867, 7.643, 23.584], [1.02, 2.502, 18.138], [7.368, 7.522, 16.357], [1.244, 7.647, 22.125], [7.285, 5.759, 18.217], [2.616, 0.645, 23.594], [2.71, 9.429, 19.409], [1.5, 7.72, 20.07], [3.913, 5.894, 23.221], [6.621, 7.772, 19.878], [6.496, 4.146, 22.118], [4.309, 2.709, 18.503], [10.308, 7.647, 23.648], [5.063, 4.145, 23.645], [2.619, 7.648, 23.596], [9.205, 7.821, 19.327], [10.0, 7.292, 16.774], [9.156, 9.394, 23.216], [2.653, 5.898, 21.639], [0.125, 2.397, 21.827], [5.372, 9.397, 21.828], [1.999, 7.285, 17.696], [9.158, 2.396, 23.216], [5.261, 0.863, 18.4], [7.881, 9.344, 19.485], [5.059, 0.646, 23.647], [2.581, 2.319, 19.525], [7.866, 0.647, 23.581], [10.306, 0.646, 23.645], [8.614, 6.009, 15.926], [10.036, 4.543, 16.717], [7.869, 4.148, 23.594], [0.178, 5.889, 18.916], [6.489, 0.646, 22.115], [7.899, 2.404, 21.632], [5.445, 6.977, 18.286], [0.128, 5.898, 21.832], [10.31, 4.144, 23.647], [1.368, 0.664, 19.985], [1.242, 0.646, 22.123], [9.157, 5.894, 23.218], [6.65, 0.563, 19.977], [3.947, 7.835, 19.319], [6.492, 7.646, 22.115], [3.91, 0.608, 19.879], [2.606, 6.026, 19.421], [1.724, 3.452, 10.114], [0.779, 9.463, 18.33], [2.651, 2.392, 21.641], [8.643, 5.769, 19.644], [5.373, 2.397, 21.827], [8.174, 2.324, 19.59], [6.879, 4.01, 19.981], [0.42, 7.672, 18.129], [2.692, 6.709, 14.829], [3.336, 9.441, 14.906], [0.433, 3.844, 12.4], [3.345, 1.57, 12.518], [0.187, 0.196, 19.06], [7.924, 1.437, 15.32], [4.837, 1.753, 10.883], [2.143, 8.113, 12.085], [6.472, 9.561, 14.85], [7.412, 4.245, 16.173], [4.93, 5.436, 16.823], [0.544, 4.185, 17.994], [6.787, 9.782, 17.647], [9.452, 0.883, 14.465], [3.778, 9.338, 16.318], [2.12, 1.976, 13.199], [6.869, 2.795, 15.35], [3.575, 0.517, 11.428], [10.082, 10.274, 15.403], [3.687, 10.211, 17.622], [4.338, 4.324, 14.174]]}, "structure_after_r2SCAN": {"cell_angstrom": [10.5, 10.5, 29.0], "elements": "O O O O O O O O Si O Si O O O Si O Si O O Si O Si O O Si Si Si O O O Si O O O Si O Si O O O Si O O O O O O O O Si Si Si Si O Si O O O O Si O O Si O Si O Si O O O Si Si Hf O O Hf Hf O O O O Hf O O O O O Hf O Hf O O O O Hf O O Hf O Hf O Hf O O O O O O Hf O O O O Hf Hf Hf O Hf O O Hf O O O Hf O Hf O O O Hf Hf O O Hf O Hf O O O Hf O Hf O V O O O Be Be O Be O O O O V O V Be O V O O O O", "tags": "0010101011011011001010000001111001010101011010001010001011110011101010112121222212122121111211212112121222112222121121221121221221221121111212111111111111111111111111", "positions_angstrom": [[5.346, 7.885, 5.671], [6.791, 5.822, 6.072], [6.792, 8.734, 9.557], [0.037, 2.566, 6.887], [7.696, 6.228, 11.732], [3.437, 4.273, 8.306], [7.915, 8.596, 12.637], [1.665, 0.792, 5.919], [4.56, 10.056, 10.855], [5.81, 0.534, 10.242], [1.586, 2.216, 6.681], [7.069, 4.866, 9.775], [0.364, 9.737, 10.641], [2.336, 8.826, 7.417], [7.167, 10.286, 9.485], [10.243, 1.895, 10.563], [7.77, 0.373, 6.52], [4.191, 5.452, 6.047], [5.522, 4.807, 11.849], [1.474, 7.513, 7.894], [5.095, 8.688, 16.35], [8.383, 5.905, 6.341], [7.542, 0.557, 8.115], [5.347, 9.317, 7.867], [9.937, 8.491, 6.131], [5.214, 8.133, 8.982], [2.143, 9.734, 6.056], [8.964, 6.572, 13.942], [5.301, 9.488, 12.224], [4.052, 8.932, 9.869], [9.836, 0.414, 11.048], [5.153, 6.782, 8.067], [8.458, 3.424, 8.206], [5.388, 6.976, 10.43], [2.932, 2.97, 9.121], [7.111, 2.606, 17.717], [5.375, 6.476, 6.47], [5.628, 2.034, 15.828], [8.534, 5.994, 7.966], [1.74, 4.312, 14.639], [9.028, 3.075, 6.708], [4.974, 2.26, 12.243], [9.775, 4.553, 10.108], [8.937, 9.77, 6.221], [10.103, 7.43, 11.606], [9.098, 7.178, 5.594], [3.725, 9.862, 5.615], [1.899, 6.135, 7.114], [8.359, 0.111, 10.515], [8.52, 4.809, 9.077], [6.425, 8.803, 13.192], [2.922, 4.879, 6.875], [5.168, 9.394, 6.239], [10.449, 7.977, 7.586], [6.61, 9.189, 15.95], [0.84, 8.941, 5.352], [5.539, 7.579, 13.704], [6.883, 3.226, 13.558], [9.672, 0.495, 12.698], [0.268, 3.424, 10.771], [6.382, 10.398, 5.806], [2.355, 1.893, 8.067], [0.902, 8.2, 10.912], [4.257, 2.52, 9.808], [5.385, 3.674, 12.934], [8.192, 1.866, 6.012], [1.286, 3.17, 13.608], [2.261, 3.598, 6.083], [1.419, 7.456, 9.544], [8.988, 4.465, 5.857], [8.74, 7.196, 12.418], [6.361, 5.819, 10.879], [4.11, 2.71, 22.844], [9.652, 4.18, 19.02], [2.821, 4.463, 23.214], [3.553, 8.27, 13.323], [1.445, 4.462, 21.744], [0.323, 9.712, 21.447], [8.102, 6.205, 21.253], [8.097, 9.707, 21.252], [2.327, 5.103, 17.288], [4.107, 9.71, 22.844], [9.405, 0.831, 18.911], [5.576, 6.211, 21.446], [5.261, 7.96, 23.265], [4.761, 5.739, 18.923], [2.849, 9.71, 21.261], [6.047, 4.427, 17.793], [1.976, 4.443, 19.665], [3.341, 5.225, 15.329], [10.911, 2.135, 14.594], [8.067, 7.959, 23.205], [1.172, 2.787, 17.789], [7.395, 7.814, 16.23], [1.444, 7.963, 21.745], [7.572, 6.031, 17.878], [2.816, 0.96, 23.215], [2.895, 9.769, 19.002], [1.695, 8.039, 19.68], [4.113, 6.21, 22.842], [6.822, 8.096, 19.502], [6.696, 4.462, 21.739], [4.477, 3.061, 18.094], [10.507, 7.963, 23.269], [5.263, 4.461, 23.266], [2.819, 7.963, 23.217], [9.416, 8.171, 19.018], [10.074, 7.515, 16.51], [9.355, 9.71, 22.836], [2.852, 6.214, 21.26], [0.325, 2.712, 21.448], [5.571, 9.712, 21.449], [2.151, 7.577, 17.273], [9.357, 2.711, 22.837], [5.434, 1.205, 17.924], [8.055, 9.681, 19.099], [5.259, 0.962, 23.268], [2.78, 2.626, 19.138], [8.066, 0.963, 23.201], [10.506, 0.961, 23.265], [8.605, 6.196, 15.768], [10.111, 4.78, 16.461], [8.068, 4.464, 23.214], [0.394, 6.204, 18.585], [6.688, 0.962, 21.736], [8.099, 2.719, 21.253], [5.64, 7.338, 17.854], [0.328, 6.213, 21.452], [10.51, 4.46, 23.267], [1.547, 0.981, 19.615], [1.442, 0.962, 21.743], [9.357, 6.209, 22.839], [6.864, 0.907, 19.6], [4.115, 8.166, 18.885], [6.691, 7.962, 21.735], [4.101, 0.95, 19.476], [2.809, 6.346, 19.038], [1.743, 3.468, 10.13], [0.963, 9.783, 17.944], [2.851, 2.708, 21.262], [8.911, 6.156, 19.31], [5.573, 2.712, 21.448], [8.367, 2.62, 19.216], [7.035, 4.3, 19.651], [0.602, 7.978, 17.757], [2.956, 6.847, 14.496], [3.342, 9.684, 14.59], [0.348, 3.72, 12.386], [3.498, 1.619, 12.319], [0.383, 0.524, 18.654], [8.306, 1.683, 15.23], [5.208, 1.954, 10.702], [2.095, 8.204, 11.993], [6.702, 9.838, 14.501], [7.35, 4.423, 15.92], [5.107, 5.79, 16.548], [0.685, 4.456, 17.696], [6.948, 10.143, 17.292], [9.741, 0.898, 14.38], [3.866, 9.674, 15.962], [2.463, 2.299, 13.069], [7.024, 2.797, 15.209], [3.373, 0.413, 11.431], [10.066, 10.122, 15.272], [3.774, 10.564, 17.249], [4.543, 4.149, 14.204]]}, "run_times": ["melt and quench of 2 cells with the learned potential PET-MAD, 64 runs (166 atoms): 1,975 to 5,824 s each on 4 vCPUs (AMD EPYC, Intel Xeon).", "r²SCAN relaxation, 127 runs (166 atoms): 112 to 1,187 s each on 16 vCPUs (AMD EPYC, Intel Xeon).", "HSE06 single point, 4 runs (166 atoms): 580 to 856 s each on 16 vCPUs (AMD EPYC, Intel Xeon)."]}